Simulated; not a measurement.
{"formula": "Fe6Ga2B", "space_group": "P-62m", "property": "magnetic ground state among collinear orders", "method": {"name": "r²SCAN", "program": "dft", "known_error": "On metals of V to Ni other than oxides and halides in our tests, it told rightly whether a magnet has a net moment or is an antiferromagnet in 82 of 96, made strong magnets' net moments 14% too large on average, and gave moments to 13 of 22 that have no magnetic order. Its competing phases and elements may have used one too. Put on one zero, their energies agreed within 0.13 meV per atom in nine of ten, but about one magnetic run in fifty ended in another state."}, "notes": ["The moments are spins alone, and a site's is that within a sphere whose radius is about 0.4 of its atom's shortest bond.", "A label such as Fe1 counts that element's sites, in the structure's order.", "Moments that are too large can reverse the polarisation's sign, as they do in iron.", "r²SCAN puts the magnetic metals Cr, Fe and Co too low in energy beside many of their compounds, so one that has been made can seem unstable, most of all where that element is among its competing phases.", "In our tests r²SCAN made most magnetic metals' net moments too large, a few by over half. A weak moment can be several times too large, and even a large one may not be real."], "caution": "Some of these results are doubtful; see the notes after them.", "structure": {"cell": {"a": 6.432, "c": 2.912}, "sites": [["Fe", "3f", 0.2397, 0, 0], ["Fe", "3g", 0.6399, 0, 0.5], ["Ga", "2c", "1/3", "2/3", 0], ["B", "1b", 0, 0, 0.5]], "relaxed_in": "r²SCAN", "starting_structure": "a calculated one from the Alexandria database"}, "values": {"magnetic_order": "ferromagnetic", "kind_of_order_is_decided_in_this_method": true, "net_moment_μB_per_formula_unit": 15.0, "magnetisation_T": 1.68, "site_moments_μB": {"Fe1": 2.49, "Fe2": 2.7, "Ga": -0.09, "B": -0.21}, "spin_polarisation_at_fermi_level_percent": -71, "list_of_orders": [{"order": "parallel spins", "energy_meV_per_magnetic_atom": 0}, {"order": "spins opposed in none of the Fe1–Fe2 pairs at 2.51 Å, 2/3 at 2.96 Å and 2/3 of the Fe2–Fe2 pairs at 3.57 Å", "energy_meV_per_magnetic_atom": 49}, {"order": "spins opposed in 1/3 of the Fe1–Fe2 pairs at 2.51 Å, none at 2.96 Å and 1/3 of the Fe2–Fe2 pairs at 3.57 Å", "energy_meV_per_magnetic_atom": 183}, {"order": "spins opposed in all of the Fe1–Fe2 pairs at 2.51 Å, 1/3 at 2.96 Å and 2/3 of the Fe2–Fe2 pairs at 3.57 Å", "energy_meV_per_magnetic_atom": 521}]}, "ground_state": {"method": "r²SCAN", "program": "dft", "energy_above_hull_meV_per_atom": 21}, "notes_on_the_results": {"notes": ["By their coarse meshes of k-points, the list's energies can be several meV off.", "The polarisation is averaged over about 0.1 eV, and is negative since it favours the minority spin.", "This is the lowest state found from ten collinear starts. The list's distances and energies, per Fe, are from rougher runs with fewer k-points, on the structure relaxed from parallel spins. With the two compared states relaxed and with the full k-points, the best other state lies 42 meV per Fe higher. The list leaves out further states, from +258 up."]}}